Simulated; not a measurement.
{"formula": "Sr3As14", "space_group": "P2_1/c", "property": "electric field gradients and quadrupole couplings", "method": {"name": "r²SCAN+rVV10", "program": "dft", "known_error": "In our tests on 74 crystals, 83 quadrupole couplings of various elements lay typically 10% from the measured ones, and within 25% four times in five, though small ones can be far off."}, "notes": ["The gradients are for atoms at rest. Vzz is the tensor's principal value of largest size. A coupling is the size of eQVzz/h, for the isotope's tabulated quadrupole moment Q (Stone, IAEA, INDC(NDS)-0833, 2021). A site's number counts its element's sites in the structure's order.", "The remaining notes are on the crystal's structure and ground state.", "The gap in r²SCAN+rVV10 is typically 20 to 30% too narrow, by our tests."], "caution": "Some of these results are doubtful; see the notes after them.", "structure": {"cell": {"a": 6.688, "b": 13.432, "c": 11.88, "beta": 123.93}, "sites": [["Sr", "2a", 0, 0, 0], ["Sr", "4e", 0.1994, 0.1627, 0.3796], ["As", "4e", 0.0228, 0.1418, 0.6368], ["As", "4e", 0.2509, 0.2222, 0.1298], ["As", "4e", 0.2725, 0.5097, 0.1859], ["As", "4e", 0.3002, 0.0773, 0.8757], ["As", "4e", 0.342, 0.7136, 0.7209], ["As", "4e", 0.3518, 0.6809, 0.5223], ["As", "4e", 0.4008, 0.5504, 0.8263]], "relaxed_in": "r²SCAN+rVV10", "starting_structure": "a guess, made by putting other elements into another crystal's structure, and relaxing or resizing it with learned potentials"}, "values": {"sites": {"Sr1": {"Vzz_1e21_V_per_m2": 2.51, "asymmetry": 0.56, "isotope": "87Sr", "quadrupole_coupling_size_MHz": 18.5, "highest_NQR_line_MHz": 3.01}, "Sr2": {"Vzz_1e21_V_per_m2": -3.24, "asymmetry": 0.27, "isotope": "87Sr", "quadrupole_coupling_size_MHz": 23.9, "highest_NQR_line_MHz": 3.95}, "As1": {"Vzz_1e21_V_per_m2": 11.6, "asymmetry": 0.66, "Vzz_axis": "at 49° to its shortest bond (to As)", "isotope": "75As", "quadrupole_coupling_size_MHz": 87.6, "highest_NQR_line_MHz": 46.9}, "As2": {"Vzz_1e21_V_per_m2": -27.6, "asymmetry": 0.75, "Vzz_axis": "at 90° to its shortest bond (to As)", "isotope": "75As", "quadrupole_coupling_size_MHz": 207, "highest_NQR_line_MHz": 113}, "As3": {"Vzz_1e21_V_per_m2": -13.3, "asymmetry": 0.87, "Vzz_axis": "at 37° to its shortest bond (to As)", "isotope": "75As", "quadrupole_coupling_size_MHz": 99.7, "highest_NQR_line_MHz": 55.8}, "As4": {"Vzz_1e21_V_per_m2": -15.5, "asymmetry": 0.67, "Vzz_axis": "at 41° to its shortest bond (to As)", "isotope": "75As", "quadrupole_coupling_size_MHz": 117, "highest_NQR_line_MHz": 62.6}, "As5": {"Vzz_1e21_V_per_m2": -17.3, "asymmetry": 0.22, "Vzz_axis": "at 60° to its shortest bond (to As)", "isotope": "75As", "quadrupole_coupling_size_MHz": 130, "highest_NQR_line_MHz": 65.6}, "As6": {"Vzz_1e21_V_per_m2": -28.4, "asymmetry": 0.64, "Vzz_axis": "at 90° to its shortest bond (to As)", "isotope": "75As", "quadrupole_coupling_size_MHz": 214, "highest_NQR_line_MHz": 114}, "As7": {"Vzz_1e21_V_per_m2": -29.7, "asymmetry": 0.81, "Vzz_axis": "at 89° to its shortest bond (to As)", "isotope": "75As", "quadrupole_coupling_size_MHz": 223, "highest_NQR_line_MHz": 123}}}, "ground_state": {"method": "r²SCAN+rVV10", "program": "dft", "energy_above_hull_meV_per_atom": 24, "magnetic_order": "none"}, "notes_on_the_results": {"notes": ["By Löwdin's projections, As2's p orbital along the axis of Vzz holds 1.52 electrons, and the two across it 1.02 each on average; As6's p orbital along the axis of Vzz holds 1.51 electrons, and the two across it 1.00 each on average; As7's p orbital along the axis of Vzz holds 1.54 electrons, and the two across it 1.01 each on average. These counts move charge from anions to cations, so they compare only between sites with like neighbours, and to about 0.03 electron. In our tests such counts followed large changes of a gradient, but not always those of about 10%.", "Where the asymmetry is near 1, Vzz's sign and axis say little."]}, "run_times": {"this_property": ["r²SCAN+rVV10 single point with electric field gradients (34 atoms, 48 k-points): 22 s on 16 vCPUs (AMD EPYC).", "r²SCAN+rVV10 single point (34 atoms, 48 k-points): 97 s on 16 vCPUs (Intel Xeon).", "Together these used 32 vCPU-minutes."]}}